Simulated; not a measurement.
{"subject": "Segregation of W in place of Cu to the coincidence interface of Al-terminated θ-CuAl2(001) with N-terminated WC-type TaN(0001)", "series": ["Guests in place of Cu at the coincidence interface of Al-terminated θ-CuAl2(001) with N-terminated WC-type TaN(0001), in which the guest changes", "W in place of Cu at the interfaces of CuAl2 (θ phase), in which the other material or the faces that meet changes"], "method": "Plane-wave PAW r²SCAN, at a cutoff of 510 eV, with no spin–orbit coupling, zero-point energy or entropy. The periodic cell has 210 sites and one guest for every 1.08 nm² of the interface, 8.5 Å from its images. Its size is fixed, and its second interface, whose atoms are held, is 13.8 Å away across the CuAl2. The learned potential PET-MAD proposed forms at the interface from 42 starts. r²SCAN relaxed 7 of those forms, mostly the likeliest to be lowest. The perfect crystal, in a cell of 96 sites, was searched likewise. Throughout, the perfect crystal included, the guest replaces one Cu atom. It may prefer another sort of site, which isn't compared here. A guest beside a vacancy wasn't tried, and a large one may lie lower there. Nor was it tried on the sites of the TaN or inside that, where it may lie lower. Relaxations ran to 0.015 eV/Å, looser than the program's default, on 4 k-points with a Gaussian smearing of 0.25 eV. Each energy is a single point on 24 k-points, at a smearing of 0.15 eV, with a search for lower electronic states, extrapolated to no smearing. In those the program solves a few k-points and interpolates to the rest, which isn't its default, and the search's trials take a coarser mesh. The other cells' meshes are about as dense. The other methods are such single points on r²SCAN's lowest structures, scaled to their own volume of CuAl2: PBEsol (480 eV, lengths × 1.0011) and RPBE (480 eV, lengths × 1.0199). Neighbours are an element's atoms up to 1.25 times as far as its nearest. A Bader charge is left out where the program warned that the basins are ill-defined. A segregation energy is a form's energy less that of the guest's lowest form in the perfect crystal, so a negative one means that the interface binds it. Whether the guest would dissolve or precipitate isn't tested.", "known_errors": "In our tests on 6 cases at interfaces, twice the area moved the lowest segregation energy by 0.04 eV on average (8% of the mean size, and at most 0.11 eV), and the change in the work of separation by 0.07 eV on average (8% of the mean size, and at most 0.18 eV). Harder searches on other potentials found a form over 0.05 eV lower, in the bulk or at the interface, in none of 20 random cases, and on the faces in 4 of 20. None of those tests had a compound wire or SiO2. ", "lab_check": "Too few measurements could be compared to pass or fail our segregation energies at interfaces. Against the only one, a loosely measured enthalpy at Al's interface with Al₂O₃, r²SCAN bound the guest too weakly, by 57% of the measured size.", "clean_interface": {"method": "r²SCAN", "surface_cells_of_wire_and_partner": [3, 15], "angle_between_their_shortest_lattice_vectors_deg": 15.0, "wire_strain_percent": 0, "partner_principal_strains_percent": [0.1, -3.7], "wire_thickness_A": 13.8, "partner_thickness_A": 9.8, "wire_atoms_in_a_full_layer": 18, "wire_atoms_added_at_the_interface": 15, "wires_outer_layers": [{"atoms": 14, "spacing_from_the_partners_first_layer_A": 1.09}], "pairs_across_the_interface": {"Al-N": {"shortest_A": 1.87, "within_2.3_A": {"pairs_per_nm2": 38.9, "mean_A": 1.99}}, "Al-Ta": {"shortest_A": 2.94, "within_3.49_A": {"pairs_per_nm2": 38.9, "mean_A": 3.05}}, "Cu-N": {"shortest_A": 3.08}}, "work_of_separation_J_m2": 5.45, "parted_face": "The faces keep the interface's own arrangement or number of atoms, so they aren't both perfect.", "work_of_parting_one_layer_within_the_wire_J_m2": 2.54, "found_by": "learned potentials' searches over translations and the number of the wire's formula units, with the lowest forms relaxed in r²SCAN. The orientation and termination were chosen, and the interface was kept sharp.", "antisites": "The clean interface already has Cu on or near sites of the crystal's Al (2.6 to 3.2 Å from the plane) and Al on a site of the crystal's Cu (3.6 Å from the plane). Sites here are named by their atoms in the clean cell. So a guest or vacancy in such an atom's place is really on the other sublattice, and its binding includes that antisite's removal, while the other element in its place restores the crystal's order."}, "in_the_perfect_crystal": [{"form": "in place of Cu", "r²SCAN": {"site_without_the_guest": {"neighbours": "2 Cu at a mean 2.40 Å and 8 Al at a mean 2.56 Å", "Voronoi_volume_A3": 12.1}, "guest_to_neighbours_A": {"Cu": [2.46, 2.47], "Al": [2.61, 2.61, 2.61, 2.61, 2.61, 2.61, 2.62, 2.62]}, "guest_Voronoi_volume_A3": 13.0, "largest_move_of_the_host_A": 0.07, "guest_Bader_charge_e": -3.6}}], "at_the_interface": [{"form": "in place of Cu, 2.6 Å from the plane", "such_places_per_nm2": 0.93, "r²SCAN": {"site_without_the_guest": {"neighbours": "5 Al at a mean 2.56 Å, 4 Cu at a mean 2.56 Å and 3 N at a mean 3.68 Å", "Voronoi_volume_A3": 13.7}, "guest_off_that_site_A": 0.54, "guest_to_neighbours_A": {"Al": [2.58, 2.65, 2.65, 2.66, 2.89, 2.96, 3.0, 3.01, 3.03], "Cu": [2.59, 2.61, 2.64, 2.92], "N": [3.4, 4.13, 4.15]}, "guest_Voronoi_volume_A3": 14.6, "largest_move_of_the_host_A": 0.41, "guest_Bader_charge_e": -2.02, "segregation_energy_eV": -1.26}}, {"form": "in place of Cu, 2.6 Å from the plane", "such_places_per_nm2": 0.93, "r²SCAN": {"site_without_the_guest": {"neighbours": "2 Cu at a mean 2.56 Å and 9 Al at a mean 2.75 Å", "Voronoi_volume_A3": 14.2}, "guest_off_that_site_A": 0.31, "guest_to_neighbours_A": {"Cu": [2.55, 2.71], "Al": [2.59, 2.66, 2.68, 2.73, 2.75, 2.78, 2.79, 2.81, 2.88, 2.93]}, "guest_Voronoi_volume_A3": 14.3, "largest_move_of_the_host_A": 0.25, "segregation_energy_eV": -1.24}}, {"form": "in place of Cu, 3.2 Å from the plane (the roomiest site)", "such_places_per_nm2": 0.93, "r²SCAN": {"site_without_the_guest": {"neighbours": "7 Al at a mean 2.63 Å and 2 Cu at a mean 2.51 Å", "Voronoi_volume_A3": 15.8}, "guest_off_that_site_A": 0.54, "guest_to_neighbours_A": {"Al": [2.54, 2.67, 2.7, 2.72, 2.78, 2.82, 2.83, 2.84, 2.85, 3.06], "Cu": [2.7, 2.77], "N": [3.46, 4.25, 4.3]}, "guest_Voronoi_volume_A3": 15.5, "largest_move_of_the_host_A": 1.07, "segregation_energy_eV": -1.02}}, {"form": "in place of Cu, 2.5 Å from the plane", "such_places_per_nm2": 0.93, "r²SCAN": {"site_without_the_guest": {"neighbours": "7 Al at a mean 2.57 Å and 3 Cu at a mean 2.66 Å", "Voronoi_volume_A3": 13.5}, "guest_off_that_site_A": 0.33, "guest_to_neighbours_A": {"Al": [2.58, 2.64, 2.68, 2.69, 2.71, 2.78, 2.8, 2.94, 3.09], "Cu": [2.64, 2.65, 2.86]}, "guest_Voronoi_volume_A3": 14.6, "largest_move_of_the_host_A": 0.3, "guest_Bader_charge_e": -2.6, "segregation_energy_eV": -0.66}}, {"form": "in place of Cu, 2.8 Å from the plane", "such_places_per_nm2": 0.93, "r²SCAN": {"site_without_the_guest": {"neighbours": "4 Cu at a mean 2.64 Å and 6 Al at a mean 2.58 Å", "Voronoi_volume_A3": 13.6}, "guest_off_that_site_A": 0.83, "guest_to_neighbours_A": {"Cu": [2.54, 2.6, 2.62, 2.73], "Al": [2.57, 2.6, 2.79, 2.81, 2.83, 3.04, 3.09, 3.17]}, "guest_Voronoi_volume_A3": 15.0, "largest_move_of_the_host_A": 0.5, "guest_Bader_charge_e": -1.63, "segregation_energy_eV": -0.36}}, {"form": "in place of Cu, 2.8 Å from the plane", "such_places_per_nm2": 0.93, "r²SCAN": {"site_without_the_guest": {"neighbours": "6 Al at a mean 2.50 Å and 3 Cu at a mean 2.72 Å", "Voronoi_volume_A3": 13.5}, "guest_off_that_site_A": 0.92, "guest_to_neighbours_A": {"Cu": [2.46, 2.6, 2.72, 3.05], "Al": [2.55, 2.56, 2.58, 2.83, 2.84, 2.84, 3.15, 3.16]}, "guest_Voronoi_volume_A3": 14.8, "largest_move_of_the_host_A": 0.54, "guest_Bader_charge_e": -2.22, "segregation_energy_eV": -0.29}}, {"form": "in place of Cu, 2.7 Å from the plane (the tightest site)", "such_places_per_nm2": 0.93, "r²SCAN": {"site_without_the_guest": {"neighbours": "6 Al at a mean 2.54 Å, 3 Cu at a mean 2.50 Å and 1 N at a mean 3.08 Å", "Voronoi_volume_A3": 12.8}, "guest_off_that_site_A": 0.73, "guest_to_neighbours_A": {"Cu": [2.54, 2.59, 2.91, 3.14], "Al": [2.6, 2.6, 2.64, 2.68, 2.78, 2.81, 3.18, 3.24], "N": [3.36]}, "guest_Voronoi_volume_A3": 15.0, "largest_move_of_the_host_A": 0.91, "guest_Bader_charge_e": -1.88, "segregation_energy_eV": -0.26}}], "lowest_form": {"segregation_energy_eV": {"r²SCAN": -1.26, "PBEsol": -1.1, "RPBE": -0.91}, "agreement": "The methods agree on the sign. In r²SCAN, PBEsol and RPBE the interface binds the guest. They span 0.35 eV, or 28% of the largest."}, "cohesion": {"method": "The cell is parted between its two materials by 13 Å of vacuum, with a dipole correction, and relaxed. The change in the work of separation is the guest's energy on the faces less that in its lowest form at the interface (Rice and Wang's measure), so a positive one strengthens it and a negative one embrittles it. This is ideal brittle parting, with no plasticity, and it matters only as far as the guest gathers there. r²SCAN relaxed 4 of the potential's forms on the faces. The two materials stay joined at the cell's second interface.", "lab_check": "This sort missed its lab check, of the sign of a guest's effect on adhesion. With the guest in the lowest form that counted on either face, r²SCAN (in some cases r²SCAN+rVV10) had the right sign in 12 of 13 cases where it lowers a measured adhesion, and in 6 of 11 where it raises one (3 of 11 before we found values on oxides' faces unsound, and stopped counting them). With the guest kept on the wire's face those were 9 of 13 and 9 of 11. Most of the measurements are loose, and a bare face can be far more reactive than a real one.", "doubts": ["Some of these results are doubtful; see the notes after them."], "with_the_guest_on_the_face_of_the_wire": {"form": "in place of Cu, 2.2 Å beneath the outermost plane of the face of CuAl2", "r²SCAN": {"site_without_the_guest": {"neighbours": "8 Al at a mean 2.62 Å and 1 Cu at a mean 2.48 Å", "Voronoi_volume_A3": 14.4}, "guest_off_that_site_A": 0.77, "guest_to_neighbours_A": {"Al": [2.65, 2.68, 2.69, 2.7, 2.72, 2.78, 2.83, 2.88, 2.93, 3.11, 3.13], "Cu": [2.67, 2.84]}, "guest_Voronoi_volume_A3": 15.2, "largest_move_of_the_host_A": 0.9, "change_in_work_function_eV": 0.04, "segregation_energy_eV": -1.67}, "change_in_work_of_separation_eV_per_guest": {"r²SCAN": -0.41, "PBEsol": -0.26, "RPBE": -0.24}, "at_this_coverage": {"r²SCAN": {"J_m2": -0.06, "percent_of_the_clean_work": -1.1}}, "agreement": "The methods agree on the sign. In r²SCAN, PBEsol and RPBE it lowers the work of this parting, which may not be the easiest. They span 0.17 eV, or 41% of the largest."}, "with_the_guest_on_the_face_of_the_other_material": "No form there counted, so there's no value, though that parting may be the easier one.", "notes_on_the_results": {"doubts": ["Relaxed again without the guest, the host of the form on the CuAl2 ends in another form, 0.20 eV below the clean parted cell in r²SCAN. The guest's energies there count from that host. If it takes that form only once the guest has gone, they're too high by as much.", "A form on the faces that relaxed about 0.2 eV lower isn't counted, since in it the host slid or rebuilt.", "A form that counts on the faces moves three or more of the host's atoms by over 0.6 Å in this narrow cell, so its energy may depend on the coverage. ", "The clean CuAl2 parts more easily within itself, so this isn't where the joint would break, and its own atoms may also gain by staying on the other face.", "So its faces are metastable, and the value of a guest that disturbs them is unsure by up to about 1.4 eV."]}}, "structure": {"about": "The lowest form at the interface, relaxed in r²SCAN, in Å, from the guest outwards. The interface is normal to z.", "cell": [[6.001, 6.001, 0.0], [-12.001, 6.001, 0.0], [1.585, -1.301, 23.64]], "atoms": "W 0.00 0.00 0.00; Al 2.15 -1.12 -0.90; Cu 0.38 -2.55 0.21; Cu -2.58 0.19 0.29; Cu -1.34 2.02 -1.06; Al -1.24 -0.69 2.24; Al 0.75 1.25 2.21; Al 0.86 0.97 -2.32; Al 0.81 2.78 -0.02; Cu 2.66 1.16 -0.35; Al -0.13 -1.95 -2.23; Al 1.56 -1.44 2.13; Al -2.04 -0.06 -2.21; Al -2.09 -2.19 0.00; N 0.30 -0.30 3.37; Al -2.07 2.10 2.06; Cu 1.97 -1.07 -3.46; N -0.54 2.51 3.24; N -2.51 0.52 3.26; Cu -1.11 1.98 -3.53; Cu 2.99 -3.00 0.24; Al -0.51 -3.59 2.22; N -1.69 -2.29 3.25; N 2.22 1.76 3.33; Cu -4.10 -1.20 -1.11; Al -3.97 2.07 -0.11; Al -1.75 4.16 -0.05; N 1.09 -3.08 3.28; Al -0.08 -0.11 -4.64; Al -0.18 4.02 -2.32; N 3.06 -1.14 3.32; Al -0.11 4.12 2.16; Al 2.88 2.85 -2.33; Al -4.17 0.14 2.16; Al 4.02 -0.04 -2.52; Al 4.80 -0.69 -0.10; Al -3.34 -2.77 2.23; Ta -0.92 0.92 4.74; Al 2.97 -3.21 -2.26; Al -3.14 3.01 -2.42; Ta 1.90 0.12 4.72; Ta -0.11 -1.89 4.76; Al 4.20 -2.23 2.21; Al 2.28 -4.28 2.19; Cu 4.91 1.83 -1.05; Cu -4.02 -1.02 -3.49; Al -2.00 -1.97 -4.65; Al 0.98 2.87 -4.56; Al 2.84 1.05 -4.61; Al 0.99 -3.07 -4.52; Al -5.06 0.92 -2.24; Al -3.05 0.98 -4.65; Ta -2.91 -1.08 4.73; Ta 1.07 2.93 4.73; N -3.32 3.31 3.24; N -4.51 -1.47 3.22; Cu -5.83 -0.08 0.15; Ta 2.68 -2.69 4.75; Al -2.93 4.94 2.21; Al -4.95 2.98 2.16; N 5.14 0.92 3.34; N 0.29 -0.28 6.19; Ta -3.72 1.72 4.71; Ta -1.72 3.71 4.72; Cu -1.03 1.83 -5.96; N -5.32 1.34 3.23; Cu 4.94 2.01 -3.51; Cu 1.95 -1.24 -5.97; N 3.90 -3.90 3.28; Ta 3.88 2.10 4.71; Al 4.01 -2.01 -4.68; Cu 3.43 -5.50 0.22; Al -2.15 3.92 -4.83; Al 6.23 -0.23 2.23; Ta 4.66 -0.66 4.71; Al 5.91 -1.96 -2.35; N -2.52 0.52 6.17; N -0.52 2.52 6.17; Ta 0.69 -4.68 4.76; N 2.28 1.72 6.17; N -1.72 -2.29 6.18; Cu 6.83 1.06 0.25; N 5.87 -1.88 3.23; N 3.08 -1.08 6.18; Al 1.13 1.00 -6.83; N 1.08 -3.08 6.20; Al -6.73 2.28 -0.31; Cu -4.00 -1.09 -5.87; Al -0.22 -1.83 -7.02; Al 2.88 -4.93 -4.51; Cu -4.08 4.98 -3.49; Al -6.95 0.90 2.15; Al 6.93 0.91 -2.25; Ta -5.72 -0.28 4.72; Al -4.99 2.99 -4.66; Al 5.93 -0.02 -4.71; Al -6.17 -0.14 -4.51; Al 7.59 -1.23 -0.21; Al -2.18 0.14 -7.42; Ta -0.91 0.91 7.63; N -3.32 3.32 6.16; N -4.52 -1.47 6.16; Al -0.09 3.96 -6.76; Al 3.99 -0.01 -6.74; Ta 1.88 0.12 7.65; Ta -0.11 -1.88 7.66; Cu 4.97 2.08 -5.92; Cu -7.01 1.97 -3.37; Ta 5.48 -3.48 4.73; N -7.31 -0.69 3.27; N 5.08 0.92 6.17; Ta 3.49 -5.49 4.74; Ta -2.91 -1.09 7.63; Ta 1.09 2.92 7.63; N -5.32 1.32 6.16; N 3.89 -3.88 6.17; Al -4.89 1.08 -6.64; Al -2.83 -2.75 -7.35; Al 1.23 -4.50 -6.93; Al -8.12 -0.04 -2.20; Ta 2.69 -2.68 7.65; N 7.89 0.11 3.29; Ta -1.72 3.72 7.61; Ta -3.72 1.71 7.62; Cu 1.64 -1.08 -8.47; N 5.87 -1.88 6.17; Cu -1.46 2.39 -8.37; Ta 3.88 2.12 7.65; Al 3.37 -2.86 -7.69; Cu -4.10 5.15 -6.03; Ta 7.48 -1.48 4.74; Ta 4.68 -0.68 7.64; Ta 0.68 -4.68 7.65; N 0.29 -0.28 9.08; Cu 2.71 1.09 -8.72; Cu -7.00 2.07 -5.86; N -0.52 2.52 9.05; N -2.51 0.52 9.05; Cu -4.31 -0.80 -8.33; Al 0.96 2.79 -8.94; N 2.28 1.72 9.09; N -1.71 -2.30 9.09; Ta -5.71 -0.28 7.62; N -7.32 -0.68 6.16; Al -3.30 4.05 -8.05; Al 5.99 -2.06 -7.27; N 3.08 -1.07 9.08; N 1.08 -3.07 9.08; Cu -3.95 1.76 -8.75; Cu 4.41 -0.82 -8.86; Cu 5.10 1.91 -8.40; Ta 3.48 -5.48 7.62; N 7.88 0.12 6.18; Ta 5.49 -3.48 7.63; Al -0.29 -2.12 -9.90; N -3.33 3.32 9.03; N -4.53 -1.47 9.05; Al -7.81 -0.04 -6.66; Al 0.34 0.48 -10.29; N 5.08 0.92 9.09; N -5.32 1.32 9.06; N 3.89 -3.88 9.06; Ta -0.95 0.93 10.54; Cu -2.78 -2.87 -9.95; Ta 1.89 0.12 10.56; Ta -0.09 -1.89 10.59; Cu -6.59 1.62 -8.36; Ta 7.48 -1.48 7.62; Ta -2.91 -1.10 10.51; N 5.88 -1.88 9.06; Ta 1.06 2.97 10.52; Al 2.66 -1.06 -10.70; Al -2.94 0.56 -10.66; Cu 6.79 -0.18 -8.82; Al -1.01 2.83 -10.74; Ta 2.68 -2.70 10.56; Ta -1.73 3.73 10.46; Ta -3.68 1.71 10.52; Al -6.83 -0.85 -9.02; Ta 3.89 2.11 10.61; Al 1.90 -4.21 -10.58; Ta 4.68 -0.67 10.54; Ta 0.70 -4.67 10.56; N -1.28 1.04 -11.52; N -7.32 -0.67 9.03; Cu -4.92 -1.40 -10.57; Al 4.77 1.10 -10.69; N 1.53 0.17 -11.72; N -0.48 -1.77 -11.74; N 7.88 0.12 9.05; Ta -5.75 -0.27 10.56; N 0.59 3.05 -11.77; N 2.31 -2.63 -11.69; Al -3.31 5.04 -10.62; Al 5.61 -1.78 -10.71; N -3.28 -0.93 -11.74; Al -5.77 1.38 -10.72; Ta 3.47 -5.48 10.48; Ta 5.50 -3.51 10.55; N 3.56 2.19 -11.74; N 4.32 -0.59 -11.68; Cu -8.96 0.73 -8.69; N -4.11 1.74 -11.71; N -2.17 3.88 -11.75; Ta 7.50 -1.48 10.52; N -6.11 -0.12 -11.80; N 6.33 1.42 -11.73; N -4.88 4.62 -11.75; N -6.82 2.65 -11.69; N -8.99 0.62 -11.77"}, "run_times": ["relaxations with the learned potential PET-MAD, which propose the guest's sites, 3 runs (96 to 210 atoms): 86 to 1,328 s each on 16 vCPUs (AMD EPYC).", "r²SCAN relaxation, 2 runs (96 atoms): 94 to 563 s each on 8 vCPUs (AMD EPYC, Intel Xeon).", "r²SCAN single point, with a search for lower electronic states, in the DFT code (96 atoms): 359 s on 8 vCPUs (AMD EPYC).", "r²SCAN single point, with a search for lower electronic states, in the DFT code (96 atoms): 302 s on 16 vCPUs (Intel Xeon).", "PBEsol stresses of the perfect crystal, for its lattice, in the DFT code (6 atoms): 51 s on 16 vCPUs (AMD EPYC).", "PBEsol single point, with a search for lower electronic states, in the DFT code, 2 runs (96 atoms): 186 to 622 s each on 8 vCPUs (Intel Xeon).", "RPBE stresses of the perfect crystal, for its lattice, in the DFT code (6 atoms): 49 s on 16 vCPUs (AMD EPYC).", "RPBE single point, with a search for lower electronic states, in the DFT code, 2 runs (96 atoms): 187 to 235 s each on 8 vCPUs (AMD EPYC).", "r²SCAN relaxation, 15 runs (210 atoms): 14 to 72 s each on one H100.", "r²SCAN relaxation, 7 runs (210 atoms): 624 to 2,560 s each on 16 vCPUs (AMD EPYC, AMD EPYC 9755, Intel Xeon).", "r²SCAN single point, with a search for lower electronic states, in the DFT code, 13 runs (210 atoms): 45 to 167 s each on one H100.", "r²SCAN relaxation, in which at least one calculation stopped for want of memory: 1,066 s on 16 vCPUs (AMD EPYC).", "PBEsol single point, with a search for lower electronic states, in the DFT code, 7 runs (210 atoms): 37 to 73 s each on one H100.", "RPBE single point, with a search for lower electronic states, in the DFT code, 7 runs (210 atoms): 34 to 84 s each on one H100."]}